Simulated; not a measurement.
{"formula": "Tl2AgAlF6", "space_group": "Fm-3m", "property": "orbital make-up of the electronic states", "method": {"name": "r²SCAN, with Löwdin's projections of the states", "program": "our DFT code", "known_error": "In our tests on 61 crystals, our DFT code and VASP agreed within 0.05 eV on a centre and 1 point on a share nine times in ten, but another choice of orbitals often changes a share by 10 to 60% of itself, and typically moves a centre by 0.1 eV, or by 0.3 for an early metal's d and 0.7 for a metal's p."}, "notes": ["Our DFT code projects the states on free atoms' orbitals, made orthogonal by Löwdin's method, and our own script averages over energy, so counts and shares are approximate.", "A shell's centre is the mean energy of the middle 80% of its filled states, over all its element's atoms, and its marks are the means around their 10% and 90% points. Its count includes its share of the bonds, so a formally empty shell has one too.", "What a shell has below the lowest energy that is counted, as in the 2s bands of N, O and F, is left out, so its count can be short.", "Energies are from the valence-band top, and states are counted down to −12 eV, or −17 for Tl 6s. A shell may have gaps between its marks, so its centre is a mean and needn't be a level. Weight in a distant band can pull a mark far out, and the centre too.", "The shares of the highest filled and the lowest empty state are means over any states that are degenerate with them. Those within 0.3 eV can differ, since a flatter band nearby can outweigh that state.", "The rest of the states lies in shells that aren't named, such as most elements' outer s, or in no orbital, as between the atoms. Most metals' empty p shells aren't projected on, so their neighbours' counts and shares take in part of that weight.", "These states are calculated without spin–orbit coupling, which would split Tl 6p.", "The remaining notes are on the crystal's structure and ground state.", "r²SCAN puts Cu's and Ag's filled d levels too high, so such a compound's gap is typically 1 to 2 eV too narrow, and can close.", "With spin–orbit coupling a gap in r²SCAN is usually too narrow, so it needn't be nearer the real one than the gap without."], "values": {"filled_shells": {"Tl 6s": {"electrons_per_atom": 1.9, "centre_eV": -2.62, "lower_mark_eV": -5.2, "upper_mark_eV": -1.2}, "Tl 6p": {"electrons_per_atom": 0.4, "centre_eV": -3.9, "lower_mark_eV": -5.0, "upper_mark_eV": -2.4}, "Ag 4d": {"electrons_per_atom": 9.9, "centre_eV": -0.62, "lower_mark_eV": -2.3, "upper_mark_eV": -0.1}, "Al 3p": {"electrons_per_atom": 0.5, "centre_eV": -5.09, "lower_mark_eV": -5.3, "upper_mark_eV": -3.6}, "F 2p": {"electrons_per_atom": 5.7, "centre_eV": -3.63, "lower_mark_eV": -5.4, "upper_mark_eV": -2.0}}, "shares_within_0.3_eV_of_the_valence_band_top_percent": {"Ag 4d": 84, "F 2p": 14, "the rest": 2}, "shares_within_0.3_eV_of_the_conduction_band_bottom_percent": {"Tl 6p": 64, "F 2p": 10, "Tl 6s": 1, "the rest": 25}, "shares_of_the_highest_filled_state_percent": {"Ag 4d": 82, "F 2p": 17, "the rest": 1}, "shares_of_the_lowest_empty_state_percent": {"Tl 6p": 66, "F 2p": 8, "Ag 4d": 1, "the rest": 25}}, "structure": {"cell": {"a": 8.486}, "sites": [["Tl", "8c", 0.25, 0.25, 0.25], ["Ag", "4a", 0, 0, 0], ["Al", "4b", 0.5, 0.5, 0.5], ["F", "24e", 0.2861, 0, 0]], "relaxed_in": "r²SCAN", "starting_structure": "a calculated one from the Open Quantum Materials Database"}, "ground_state": {"method": "r²SCAN", "program": "our DFT code", "energy_above_hull_meV_per_atom": 0, "magnetic_order": "none"}, "run_times": {"this_property": ["Our DFT code, r²SCAN single point with density of states (10 atoms, 5×5×5 k-mesh, 12×12×12 k-mesh for the density of states): 4 s on 16 vCPUs (Intel Xeon)."]}}